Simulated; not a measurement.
{"formula": "YInV2O8", "space_group": "I-4m2", "property": "lattice thermal conductivity", "of": {"temperature_K": 300}, "method": {"name": "harmonic phonons by finite displacements in r²SCAN", "program": "Our DFT code for the forces and phonopy 4.13 for the interpolation, with our own scripts for the force constants and sums", "known_error": "In our tests of r²SCAN, 11 of 136 crystals with a measured structure had an imaginary mode, and in 7 crystals whose lowest mode was at 20i to 73i cm⁻¹, VASP's lay within 9 cm⁻¹ of it."}, "notes": ["Wavevectors q are in the reciprocal axes of the conventional cell.", "The remaining notes are on the crystal's structure and ground state.", "In our tests on thirteen oxides of pentavalent V, the gap in r²SCAN was from 13% narrower than the measured one to 30% wider, and more often wider."], "structure": {"cell": {"a": 6.983, "c": 6.282}, "sites": [["Y", "2a", 0, 0, 0], ["In", "2c", 0, 0.5, 0.25], ["V", "2b", 0, 0, 0.5], ["V", "2d", 0, 0.5, 0.75], ["O", "8i", 0.1905, 0, 0.6718], ["O", "8i", 0.3134, 0, 0.0758]], "relaxed_in": "r²SCAN", "starting_structure": "a calculated one from the Alexandria database"}, "values": {"conductivity_W_per_m_K": null}, "ground_state": {"method": "r²SCAN", "program": "our DFT code", "energy_above_hull_meV_per_atom": 46, "magnetic_order": "none"}, "notes_on_the_results": {"notes": ["No conductivity was calculated, since the Boltzmann equation needs every phonon to be real.", "There are imaginary modes at 1 of the 4 wavevectors that were calculated. The lowest calculated mode is 40i cm⁻¹ at q = (1/2, 0, 1/2). It has 66% of its kinetic energy on O, 15% on Y and 15% on V. O moves furthest. So the crystal would distort at 0 K, unless zero-point motion prevents it. Heat can make such a structure stable, which harmonic phonons can't show. The interpolation between the waves goes down to 50i cm⁻¹, which may be its own error."]}, "run_times": {"this_property": ["Our DFT code, r²SCAN single point, 17 runs (12 atoms, 128 k-points): 14 to 29 s each on 4 vCPUs (AMD EPYC), summing to 6.9 min.", "Our DFT code, r²SCAN single point, 38 runs (24 atoms, 64 k-points): 11 to 20 s each on 16 vCPUs (AMD EPYC), summing to 9.1 min.", "Our DFT code, r²SCAN DFPT permittivity and Born charges with their ground state (12 atoms, 4×4×4 k-mesh, further k-points of its own for the field's response): 19 s on 4 vCPUs (AMD EPYC).", "phonopy, phonon spectrum and thermal properties from given force constants (12 atoms): 3 s on 4 vCPUs (AMD EPYC).", "phonopy, phonon density of states from given force constants (12 atoms): 2 s on 4 vCPUs (AMD EPYC).", "Together these used 2.9 vCPU-hours."]}}